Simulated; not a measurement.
{"formula": "LaZnPO", "space_group": "P4/nmm", "property": "point defect", "of": {"defect": "Al on Zn's site"}, "method": {"name": "r²SCAN supercell at one k-point, searched from several starting structures in PBEsol, corrected for its size, and set against HSE06's band edges", "program": "VASP 6.6.1, with our DFT code for the band edges and the permittivity, and pydefect 0.10.1 for the correction"}, "notes": ["Charges from +1 to −1 were calculated, in a supercell of 64 atoms whose images lie 11.4 Å apart. There, at one mean-value k-point, away from Γ, VASP relaxed eight defect structures with PBEsol, and then, with r²SCAN, the best at each charge that the defect held. A relaxation stops, often at its first step in the second functional, once it is predicted to gain under 4 meV more in the first or 8 meV in the second, and that gain is counted. One that runs out of steps may have up to 50 meV left. The size correction (after Kumagai and Oba) uses a static permittivity of 19 to 26 by axis.", "O₂ is taken as no richer than at 1000 K and 1 bar, and all else is at 0 K.", "Only the nearest neighbours are listed, so longer bonds may be left out."], "caution": "Some of these results are doubtful; see the notes after them.", "structure": {"origin_choice": 2, "cell": {"a": 4.028, "c": 8.94}, "sites": [["La", "2c", 0.25, 0.25, 0.3608], ["Zn", "2a", 0.75, 0.25, 0], ["P", "2c", 0.25, 0.25, 0.8388], ["O", "2b", 0.75, 0.25, 0.5]], "relaxed_in": "r²SCAN", "starting_structure": "a calculated one from the Materials Project"}, "values": {"host_band_gap_eV": 1.43, "stable_charges": [1, 0], "further_charges_may_be_stable": true, "transition_levels": [{"charges": "+1/0", "above_valence_band_eV": 1.43, "below_conduction_band_eV": 0.01, "kind": "shallow donor"}], "formation_energy_with_fermi_level_at_valence_band_top_eV": {"+1": 0.04, "0": 1.47}, "formation_energy_with_fermi_level_in_mid_gap_eV": 0.76, "growth_for_these_energies": {"favours_the_defect": "most", "chemical_potentials_from_elements_at_0_K_eV": {"Al": -1.28, "Zn": -0.05}, "in_equilibrium_with": ["solid LaZn₃P₃ (structure by analogy)", "solid Al₂O₃ from the Materials Project", "solid LaP from the Materials Project", "solid LaZn₁₃ from the Materials Project"]}}, "ground_state": {"method": "r²SCAN", "program": "our DFT code", "energy_above_hull_meV_per_atom": 0, "magnetic_order": "none"}, "notes_on_the_results": {"notes": ["Aligned by the mean electrostatic potential, HSE06's valence-band top lies 0.29 eV below r²SCAN's, and its conduction-band bottom 0.22 eV above r²SCAN's, whose gap is 0.93 eV with the supercell's settings. Unless it is said below, a deep level stays put while those edges move, so its depth changes by that edge's shift.", "The level (+1/0) is shallow: no deeper state of its electron was found by a search that began in PBEsol, and a hydrogen-like model with a calculated band mass of 0.27 free-electron masses binds it by under 0.01 eV.", "At a charge of +1, it has 4 P at 2.41 Å and 4 Zn at 2.90 Å, where Zn had 4 P at 2.48 Å and 4 Zn at 2.85 Å.", "Much of the conduction-band bottom lies on La, whose 4f levels r²SCAN misplaces, so the defect's levels are less sure than usual. At a charge of −1 the extra electrons spread widely from each of the search's usual starting structures that settled in PBEsol, whose conduction band lies too low. So three distorted starting structures were relaxed again at a k-point where that band lies 0.67 eV higher. None gave a settled structure with those electrons localised in the gap. A DX centre isn't ruled out.", "The remaining notes are on the crystal's structure and ground state.", "At its size, the gap in r²SCAN is typically 20 to 40% too narrow, by our tests, and can be under half the real one."], "on_the_method": {"known_error": "Twenty donors' levels were 0.15 eV from measured ones on average, but the seven deeper than 0.1 eV were 0.4 off and the worst 1.4; formation energies were 0.5 eV off for Schottky and Frenkel pairs, nearly all in halides, and a like calculation of neutral oxygen vacancies was 0.8 eV off."}}, "run_times": {"this_property": ["Our DFT code, r²SCAN single point (8 atoms, 64 k-points): 7 s on 4 vCPUs (AMD EPYC).", "Our DFT code, HSE06 single point with band energies (8 atoms, 147 k-points, bands at 2 k-points): 52 s on 16 vCPUs (AMD EPYC).", "Our DFT code, r²SCAN single point with band energies (8 atoms, 128 k-points, bands at 4 k-points): 7 s on 4 vCPUs (AMD EPYC).", "Our DFT code, r²SCAN DFPT Γ-point phonons, permittivity and Born charges with their ground state (8 atoms, 144 k-points, 486-point k-mesh for the density and further k-points of its own for the field's response): 33 s on 16 vCPUs (AMD EPYC).", "pydefect, finite-size charge corrections, 7 runs: 2 s each on 4 vCPUs (AMD EPYC), summing to 14 s.", "Its runs, timed or not, include those on the perfect crystal, and any on an element, but not those behind its hull of competing phases."]}}